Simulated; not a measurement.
{"formula": "CaMg2Pd2", "space_group": "I4/mmm", "property": "plasma frequency and Fermi velocity", "method": {"name": "r²SCAN", "program": "The DFT code and BoltzTraP2 26.3.1", "known_error": "In our tests on 28 metals, its plasma frequencies missed the measured ones by 13% in the median and were mostly too high, most of all in the magnets Fe and FeSn, at 1.7 and 2.6 times the measured."}, "notes": ["BoltzTraP2 interpolated the bands from 180 irreducible k-points. The sums over the Fermi surface are at 300 K, without spin–orbit coupling. The plasma frequency is Drude's, unscreened. All electrons are taken to have one mean free path λ, which isn't calculated. Correlations that make electrons heavier are left out."], "structure": {"cell": {"a": 4.19, "c": 11.867}, "sites": [["Ca", "2a", 0, 0, 0], ["Mg", "4d", 0, 0.5, 0.25], ["Pd", "4e", 0, 0, 0.3896]], "relaxed_in": "r²SCAN", "starting_structure": "a calculated one from the Alexandria database"}, "values": {"plasma_frequency_eV": 5.62, "rms_fermi_velocity_1e5_m_per_s": 8.74, "resistivity_times_mean_free_path_1e-16_ohm_m2": 14.3, "lowest_plasma_frequency_eV": 5.19, "highest_plasma_frequency_eV": 6.38, "resistivity_times_mean_free_path_along_best_axis_1e-16_ohm_m2": 11.5, "resistivity_times_mean_free_path_along_worst_axis_1e-16_ohm_m2": 16.3}, "ground_state": {"method": "r²SCAN", "program": "dft", "energy_above_hull_meV_per_atom": 74, "magnetic_order": "none"}, "notes_on_the_results": {"notes": ["The plasma frequency is 5.19 eV in the ab plane and 6.38 along c, with a root mean square of 5.62. On their own k-mesh, these sums have 0.33 states per eV and atom at the Fermi level.", "The resistivity times λ is 16.3 × 10⁻¹⁶ Ω m² in the ab plane and 11.5 along c, with a harmonic mean of 14.3."]}, "run_times": {"this_property": ["r²SCAN single point with band energies, 3 runs (5 atoms, 512 k-points): from 11 s (bands at 87 k-points) to 16 s (bands at 320 k-points) on 4 vCPUs (AMD EPYC), summing to 41 s.", "BoltzTraP2, band interpolation and Boltzmann transport, 2 runs (5 atoms, 4 bands): 12 s (180 irreducible k-points) and 13 s (87 irreducible k-points) on 4 vCPUs (AMD EPYC).", "Together these used 4.4 vCPU-minutes."]}}